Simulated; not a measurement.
{"material": "amorphous SiO₂/largely crystalline HfO₂ with an oxide layer of 75% Dy and 25% Rb", "family": "dipole layers between amorphous silica and largely crystalline hafnia", "design": {"dopant": "Rb", "codopant": "Dy", "share": 75}, "added_cations_1e14_per_cm2": {"Dy": 5.44, "Rb": 1.81}, "method": "Learned potentials made this structure. NEP89 quenched the two films, and PET-MAD relaxed them, and then, with every mass set to 25 u, melted the middle of the stack at 5000 K, held it at 3200 K for 4.5 ps, cooled it to 1400 K in 9 ps and then to 100 K, and relaxed it. r²SCAN in our DFT code at 500 eV (PAW, Γ point, dipole correction) then relaxed it for up to 12 steps, towards 0.12 eV/Å. Atoms tagged 0 stayed where the potentials put them, and those tagged 2 moved as one body. The undoped stacks' and crystalline oxides' values were calculated beforehand in our DFT code, with the same PAW files. A threshold shift is the vacuum step of a blank, which is the same stack with a layer of HfO₂, less this stack's. The learned potential is poor for open 4f shells, so it melted Y in place of Dy, and only the DFT relaxation tells the two apart. There Dy is trivalent, with its 4f electrons held in the core, so their levels are left out of the gap.", "check_against_measurements": "This method missed its check: for six elements, differences between mean shifts were 0.32 V off, where 0.25 was allowed and predicting no change gives 0.44. That supports a large change's direction, and not its size. The other quantities are unchecked. Measured with Dy alone, in other stacks: about −0.25 V from a 1 nm cap, of which an unknown share reached the interface (Van Elshocht et al., Journal of Vacuum Science and Technology B 27, 209, 2009). No measured shift was compared for Rb.", "limits": "There is no silicon channel, gate metal or fixed charge, and the layer was put at the interface by hand. The potentials have no explicit long-range electrostatics. PET-MAD's energies favour large dipoles more than r²SCAN's do, so it probably exaggerates differences between layers. The slab's free faces can set its gap. The melt's height is fixed by an assumed volume for each oxide, which the added thickness mostly repeats.", "note": "This is one small glass. Its step scatters from glass to glass by 0.6 to 1.2 V, depending on the layer, so only the mean of many is a prediction. A state's shares are as our DFT code divides it among the atoms, and another division would give other shares.", "caution": "Some of these results are doubtful; see the notes after them.", "zero_of_the_shifts": "The blank only adds HfO₂ to HfO₂, which should shift nothing, yet its vacuum step lies 0.26 ± 0.05 V from that of the stack with no layer, for an unknown cause. So the zero of these shifts is unsure by about that much, and those from the blank were mostly more negative than the measured ones.", "threshold_shift_of_all_cells_V": {"mean": -0.789, "standard_error": 0.092, "cells": 127, "mean_from_the_stack_with_no_layer": -0.521}, "r2SCAN": {"vacuum_step_hafnia_less_silica_eV": 1.542, "slab_gap_eV": 2.393, "highest_filled_state_shares": {"O": 0.95, "Si": 0.01, "Hf": 0.02, "Rb": 0.0, "Dy": 0.02}, "lowest_empty_state_shares": {"O": 0.65, "Si": 0.31, "Hf": 0.0, "Rb": 0.03, "Dy": 0.01}, "threshold_shift_V": -3.187, "largest_force_left_eV_per_angstrom": 0.287, "dopants": {"Dy": {"effective_coordination_number": 4.97, "oxygen_bond_angstrom": 2.246, "share_of_its_oxygens_on_Si": 0.57, "share_of_its_oxygens_on_Hf": 0.39}, "Rb": {"effective_coordination_number": 7.61, "oxygen_bond_angstrom": 2.96, "share_of_its_oxygens_on_Si": 1.0, "share_of_its_oxygens_on_Hf": 0.0}}, "Si_O_Si_bridges": 41, "oxygens_on_one_Si": 13, "O_O_bonds": 0}, "structure_from_the_learned_potentials": {"cell_angstrom": [10.5, 10.5, 29.0], "elements": "O Si Si O O Si Si O O Si O O Si O O O O O Si O O O O O O O O O Si O O Si O O O Si Si O O O Si O O O Si O O Si O O Si Si Si O Si O O O O Si O O Si Si Si O Si Si O O O O O O Hf O Hf Hf O O O O Hf Hf O Hf O O O O O O Hf Hf O O Hf Hf O O Hf O O Hf Hf O O O O Hf Hf O O Hf O O Hf O O O O O Hf O O Hf O Hf O Hf O O O O Hf O O O Hf O O O O Hf Rb Dy Dy O O Dy O Dy Rb O O O O Dy Dy O O O", "tags": "011101000001011010001111010101010000000011110111101000111001010111011001112211222121221112221211221122122221111211211122121212111222221211221121111111111111111111", "positions_angstrom": [[0.079, 10.281, 7.561], [9.845, 3.682, 10.669], [9.19, 7.389, 13.008], [0.741, 3.462, 9.677], [1.404, 2.57, 7.357], [7.467, 2.838, 8.88], [5.028, 10.358, 6.925], [2.867, 2.865, 5.247], [10.083, 4.404, 7.581], [9.795, 4.608, 5.969], [2.537, 8.238, 8.33], [8.602, 3.781, 9.457], [1.362, 2.436, 5.736], [9.413, 10.09, 11.926], [4.443, 10.486, 11.054], [9.0, 10.304, 5.402], [8.482, 7.628, 11.512], [5.268, 10.115, 8.505], [1.043, 3.939, 8.157], [8.203, 4.44, 5.618], [8.721, 9.097, 9.108], [5.449, 6.05, 11.738], [2.094, 2.673, 13.783], [0.845, 9.274, 10.042], [4.459, 1.349, 6.622], [1.346, 0.754, 11.887], [0.972, 0.906, 5.345], [6.843, 7.031, 9.59], [0.024, 10.211, 5.924], [1.772, 5.101, 14.778], [4.045, 9.175, 6.392], [4.71, 10.289, 12.76], [6.815, 3.069, 7.401], [0.403, 8.743, 5.402], [2.076, 5.134, 7.762], [9.358, 0.05, 8.613], [3.682, 5.298, 7.984], [0.218, 3.483, 5.209], [10.279, 6.094, 5.52], [7.656, 1.917, 5.282], [5.349, 6.592, 10.256], [2.473, 5.863, 12.06], [0.286, 7.25, 12.621], [6.123, 0.543, 13.03], [0.621, 7.326, 6.143], [4.416, 5.446, 9.434], [3.503, 0.661, 13.363], [5.222, 9.514, 10.042], [6.767, 9.474, 10.603], [2.228, 7.192, 5.932], [0.194, 10.428, 11.088], [4.264, 2.882, 6.093], [7.805, 0.562, 6.147], [8.265, 0.832, 7.692], [1.939, 1.062, 13.504], [6.743, 1.92, 9.901], [4.621, 8.753, 13.156], [6.435, 10.212, 6.143], [4.238, 3.925, 7.351], [0.987, 6.169, 11.618], [4.31, 6.599, 7.231], [1.056, 6.708, 10.049], [3.308, 7.849, 6.941], [2.838, 3.891, 14.711], [1.088, 7.943, 9.059], [9.972, 0.893, 9.821], [7.058, 3.302, 5.83], [7.8, 8.228, 10.213], [4.581, 8.035, 10.064], [5.545, 3.432, 5.214], [0.199, 7.421, 7.727], [9.215, 2.636, 11.681], [1.6, 7.353, 19.439], [4.161, 5.656, 18.08], [4.169, 3.761, 22.265], [0.287, 3.764, 23.74], [5.59, 8.849, 19.465], [3.097, 3.696, 18.151], [5.585, 5.516, 21.782], [3.055, 5.511, 21.977], [2.729, 0.26, 23.788], [9.273, 9.032, 18.488], [6.833, 2.01, 23.366], [0.574, 5.474, 19.645], [8.306, 5.511, 21.978], [6.834, 9.01, 23.366], [7.18, 2.327, 18.454], [1.682, 0.273, 20.098], [8.512, 4.226, 16.12], [7.978, 7.259, 23.79], [5.538, 3.764, 23.738], [5.582, 2.014, 21.78], [2.92, 0.276, 18.536], [1.584, 9.008, 23.367], [6.675, 8.346, 17.752], [9.659, 3.783, 20.067], [1.584, 5.51, 23.368], [4.17, 7.261, 22.267], [3.939, 8.947, 18.076], [9.706, 5.544, 18.158], [1.584, 2.01, 23.366], [0.288, 0.264, 23.739], [1.856, 1.984, 18.141], [9.421, 3.761, 22.266], [9.42, 7.262, 22.266], [0.287, 7.265, 23.742], [0.333, 2.015, 21.782], [8.497, 10.335, 16.395], [9.643, 0.399, 20.1], [8.298, 7.178, 18.51], [5.507, 5.676, 19.64], [3.056, 9.01, 21.978], [9.708, 2.06, 18.065], [8.523, 3.8, 18.052], [7.979, 0.26, 23.788], [1.297, 9.67, 17.844], [8.43, 0.454, 18.284], [4.696, 3.749, 19.983], [2.728, 7.258, 23.79], [3.055, 2.013, 21.977], [4.325, 7.283, 20.153], [8.305, 9.012, 21.978], [2.733, 7.217, 17.82], [2.73, 3.76, 23.791], [9.682, 7.192, 20.16], [9.419, 0.262, 22.264], [4.365, 0.164, 20.122], [5.637, 1.807, 19.626], [6.795, 0.047, 19.449], [4.169, 0.262, 22.265], [5.537, 0.265, 23.738], [0.335, 5.515, 21.783], [8.306, 2.012, 21.976], [5.537, 7.264, 23.741], [0.396, 9.107, 19.652], [0.334, 9.014, 21.782], [4.266, 4.412, 14.043], [7.129, 5.23, 18.522], [6.834, 5.51, 23.367], [5.584, 9.014, 21.783], [1.774, 3.808, 19.878], [1.672, 5.272, 17.797], [7.98, 3.76, 23.79], [0.53, 2.08, 19.668], [2.565, 0.881, 9.195], [4.117, 6.602, 13.423], [0.032, 9.351, 15.888], [8.642, 6.01, 13.673], [3.18, 3.396, 16.211], [0.107, 5.748, 16.024], [9.015, 8.552, 14.119], [7.053, 5.015, 14.658], [3.947, 3.399, 11.556], [8.875, 7.303, 16.476], [10.331, 4.998, 11.441], [5.978, 6.755, 14.923], [1.454, 7.527, 16.296], [7.27, 8.476, 15.611], [7.775, 0.962, 11.754], [4.326, 1.837, 18.174], [6.846, 7.293, 19.993], [1.11, 0.208, 14.557]]}, "structure_after_r2SCAN": {"cell_angstrom": [10.5, 10.5, 29.0], "elements": "O Si Si O O Si Si O O Si O O Si O O O O O Si O O O O O O O O O Si O O Si O O O Si Si O O O Si O O O Si O O Si O O Si Si Si O Si O O O O Si O O Si Si Si O Si Si O O O O O O Hf O Hf Hf O O O O Hf Hf O Hf O O O O O O Hf Hf O O Hf Hf O O Hf O O Hf Hf O O O O Hf Hf O O Hf O O Hf O O O O O Hf O O Hf O Hf O Hf O O O O Hf O O O Hf O O O O Hf Rb Dy Dy O O Dy O Dy Rb O O O O Dy Dy O O O", "tags": "011101000001011010001111010101010000000011110111101000111001010111011001112211222121221112221211221122122221111211211122121212111222221211221121111111111111111111", "positions_angstrom": [[0.079, 10.281, 7.561], [9.857, 3.643, 10.647], [9.051, 7.297, 12.825], [0.755, 3.435, 9.664], [1.404, 2.57, 7.357], [7.464, 2.792, 8.878], [5.028, 10.358, 6.925], [2.867, 2.865, 5.247], [10.083, 4.404, 7.581], [9.795, 4.608, 5.969], [2.537, 8.238, 8.33], [8.622, 3.718, 9.424], [1.362, 2.436, 5.736], [9.359, 10.013, 11.836], [4.406, 10.527, 11.041], [9.0, 10.304, 5.402], [8.443, 7.508, 11.293], [5.268, 10.115, 8.505], [1.043, 3.939, 8.157], [8.203, 4.44, 5.618], [8.666, 9.109, 9.015], [5.47, 6.138, 11.685], [1.945, 2.67, 13.273], [0.788, 9.245, 9.96], [4.459, 1.349, 6.622], [1.356, 0.633, 11.718], [0.972, 0.906, 5.345], [6.739, 7.107, 9.422], [0.024, 10.211, 5.924], [1.235, 4.982, 14.261], [4.045, 9.175, 6.392], [4.698, 10.446, 12.75], [6.815, 3.069, 7.401], [0.403, 8.743, 5.402], [2.076, 5.134, 7.762], [9.358, 0.05, 8.613], [3.682, 5.298, 7.984], [0.218, 3.483, 5.209], [10.279, 6.094, 5.52], [7.656, 1.917, 5.282], [5.32, 6.64, 10.2], [2.415, 5.916, 11.869], [0.176, 7.277, 12.506], [6.002, 0.879, 12.946], [0.621, 7.326, 6.143], [4.411, 5.463, 9.42], [3.362, 0.577, 13.38], [5.205, 9.546, 10.058], [6.749, 9.478, 10.602], [2.228, 7.192, 5.932], [0.144, 10.36, 11.019], [4.264, 2.882, 6.093], [7.805, 0.562, 6.147], [8.265, 0.832, 7.692], [1.804, 1.058, 13.314], [6.749, 1.885, 9.912], [4.922, 8.934, 13.228], [6.435, 10.212, 6.143], [4.238, 3.925, 7.351], [0.899, 6.155, 11.558], [4.31, 6.599, 7.231], [0.947, 6.673, 9.98], [3.308, 7.849, 6.941], [2.445, 3.927, 14.291], [1.078, 7.916, 9.038], [9.961, 0.891, 9.805], [7.058, 3.302, 5.83], [7.741, 8.241, 10.091], [4.522, 8.081, 10.096], [5.545, 3.432, 5.214], [0.199, 7.421, 7.727], [9.259, 2.586, 11.654], [1.01, 7.233, 18.94], [3.571, 5.597, 17.505], [3.52, 3.651, 21.68], [-0.362, 3.654, 23.154], [4.994, 8.807, 18.936], [2.52, 3.59, 17.683], [4.935, 5.406, 21.197], [2.406, 5.401, 21.392], [2.08, 0.15, 23.203], [8.885, 8.855, 17.658], [6.183, 1.9, 22.78], [-0.015, 5.384, 19.104], [7.657, 5.402, 21.392], [6.184, 8.9, 22.781], [6.596, 2.19, 17.882], [1.07, 0.167, 19.525], [8.317, 3.971, 15.689], [7.329, 7.15, 23.204], [4.889, 3.654, 23.152], [4.932, 1.904, 21.195], [2.376, 0.185, 17.986], [0.935, 8.899, 22.782], [6.279, 8.658, 17.265], [9.035, 3.666, 19.486], [0.934, 5.4, 22.783], [3.521, 7.151, 21.682], [3.432, 8.847, 17.51], [9.116, 5.497, 17.646], [0.934, 1.9, 22.78], [-0.362, 0.154, 23.154], [1.285, 1.877, 17.588], [8.771, 3.651, 21.68], [8.77, 7.153, 21.681], [-0.362, 7.156, 23.156], [-0.316, 1.905, 21.197], [7.975, 10.362, 15.778], [9.004, 0.167, 19.502], [7.702, 7.099, 17.927], [4.899, 5.572, 19.034], [2.407, 8.9, 21.392], [9.106, 1.839, 17.562], [7.993, 3.642, 17.6], [7.33, 0.15, 23.203], [0.871, 9.471, 17.332], [7.769, 0.256, 17.734], [4.051, 3.654, 19.374], [2.079, 7.148, 23.205], [2.406, 1.903, 21.391], [3.722, 7.186, 19.563], [7.656, 8.902, 21.392], [2.15, 7.159, 17.323], [2.08, 3.65, 23.206], [9.042, 7.16, 19.576], [8.77, 0.152, 21.679], [3.752, 0.071, 19.552], [5.056, 1.718, 19.066], [6.209, -0.002, 19.064], [3.519, 0.152, 21.68], [4.888, 0.155, 23.153], [-0.315, 5.406, 21.198], [7.656, 1.902, 21.39], [4.888, 7.154, 23.156], [-0.184, 8.981, 19.09], [-0.316, 8.904, 21.196], [3.879, 4.548, 13.793], [6.516, 5.094, 17.854], [6.185, 5.4, 22.782], [4.935, 8.904, 21.198], [1.137, 3.68, 19.334], [1.11, 5.177, 17.285], [7.33, 3.65, 23.205], [-0.062, 1.925, 19.104], [2.544, 0.903, 9.21], [3.994, 6.694, 13.24], [-0.427, 9.423, 15.489], [8.564, 5.892, 13.452], [2.668, 3.324, 15.752], [-0.379, 5.573, 15.515], [8.663, 8.467, 13.862], [6.893, 5.289, 14.742], [4.209, 3.35, 11.518], [7.87, 6.889, 15.88], [10.254, 4.994, 11.376], [5.41, 6.793, 14.789], [0.828, 7.43, 15.796], [6.638, 8.625, 15.087], [7.806, 0.996, 11.826], [3.773, 1.711, 17.595], [6.22, 7.177, 19.311], [0.851, 0.295, 14.323]]}, "notes_on_the_results": {"known_limit": "Where our DFT code holds a lanthanide's 4f shell in the core, it uses pslibrary's PAW files with an added f projector. That projector was set by agreement with VASP, so a repeat in VASP isn't wholly independent. "}, "run_times": ["melt and quench of 2 cells with the learned potential PET-MAD, 64 runs (162 atoms): 2,013 to 7,165 s each on 4 vCPUs (AMD EPYC, Intel Xeon).", "r²SCAN relaxation in our DFT code, 127 runs (162 atoms): 134 to 1,082 s each on 16 vCPUs (AMD EPYC, Intel Xeon).", "HSE06 single point in our DFT code, 4 runs (162 atoms): 441 to 840 s each on 16 vCPUs (AMD EPYC, Intel Xeon)."]}